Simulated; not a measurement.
{"formula": "Li3Ce2NpS6", "space_group": "C2/m", "property": "band gap", "method": {"name": "HSE06, without phonons or spin–orbit coupling", "program": "dft", "known_error": "We have no test on such magnets, and in our tests on four magnetic dioxides of actinides HSE06 missed the measured gap by 0.3 eV on average."}, "notes": ["Whether the gap is direct is judged in the zone of the magnetic cell, which is twice as large as the crystal's primitive cell and folds its bands.", "Spin–orbit coupling, which is left out, splits a partly filled f shell, and may change this gap markedly.", "The remaining notes are on the crystal's structure and ground state.", "r²SCAN leaves the 4f electron of trivalent Ce at the Fermi level, which can make an insulator a metal. A partly filled 4f shell has several states in r²SCAN, and a calculation can end in one that is up to 0.1 eV per atom above the lowest.", "A partly filled 5f shell has several states in r²SCAN, and a calculation can end in one that is up to 0.1 eV per atom above the lowest, with another gap and another ranking of the magnetic orders.", "The ground state's moments on neptunium are the spins alone, without the orbital moments that spin–orbit coupling brings. The real moments on neptunium, and their order, may be quite different, or they may vanish.", "r²SCAN puts the filled 5f levels of neptunium too high and the empty ones too low, so the real gap may be much wider than r²SCAN's.", "r²SCAN can choose the wrong magnetic order, or give one to a crystal that really has none."], "structure": {"cell": {"a": 7.068, "b": 12.244, "c": 6.619, "beta": 110.8}, "sites": [["Li", "2a", 0, 0, 0], ["Li", "4g", 0, 0.3384, 0], ["Ce", "4h", 0, 0.1671, 0.5], ["Np", "2d", 0, 0.5, 0.5], ["S", "4i", 0.2553, 0, 0.7543], ["S", "8j", 0.2493, 0.3356, 0.755]], "relaxed_in": "r²SCAN", "starting_structure": "a calculated one from the Alexandria database"}, "values": {"band_gap_eV": 2.0, "gap_type": "indirect", "least_direct_gap_eV": 2.04, "band_gap_with_spin_orbit_eV": null}, "ground_state": {"method": "r²SCAN", "program": "dft", "energy_above_hull_meV_per_atom": 35, "band_gap_eV": 0.65, "band_gap_with_spin_orbit_eV": 0.59, "magnetic_order": "antiferromagnetic"}, "notes_on_the_results": {"notes": ["HSE06 with spin–orbit coupling isn't set up here for magnets. The change that the coupling makes in r²SCAN would leave a gap of 1.94 eV, but what it does to this partly filled shell there needn't hold in HSE06."]}, "run_times": {"this_property": ["HSE06 single point with band energies, with its SCF unconverged, 2 runs (24 atoms, 18 k-points, bands at 6 k-points, spin-polarised): 3.5 to 5.0 min each on 32 vCPUs (Intel Xeon).", "PBEsol+U single point, with its SCF unconverged (24 atoms, 6 k-points, spin-polarised): 4.7 min on 4 vCPUs (Intel Xeon).", "PBEsol+U single point, 2 runs (24 atoms, 6 k-points, spin-polarised): 34 s to 7.8 min each on 4 vCPUs (Intel Xeon).", "PBEsol+U search for the lowest filling of the orbitals (24 atoms, 6 k-points, spin-polarised, light settings): 4.9 min on 4 vCPUs (Intel Xeon).", "HSE06 single point with band energies (24 atoms, 18 k-points, bands at 6 k-points, spin-polarised): 12 min on 32 vCPUs (Intel Xeon).", "Together these used 12 vCPU-hours."]}}